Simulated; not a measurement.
{"formula": "SrAg2ZnF6", "space_group": "P2_1/c", "property": "effective masses", "method": {"name": "r²SCAN without spin–orbit coupling or phonons, as the bare bands' conductivity masses, averaged over each edge's carriers at 300 K", "program": "The DFT code and BoltzTraP2 26.3.1", "known_error": "We have no test on bands as narrow as its holes', whose masses depend strongly on the functional, and whose real carriers often hop as small polarons, while in our tests the electrons' masses of 12 semiconductors were 8% off HSE06's."}, "notes": ["A carrier's mass is the harmonic mean over directions.", "The distance to the next band is the least at one k-point, among the states within 0.1 eV of the edge.", "Values are capped at 50 mₑ. A heavier mass is only rough, and the interpolation's noise can make it far too light.", "Coordinates of k are in the reciprocal axes of the conventional cell.", "The remaining notes are on the crystal's structure and ground state.", "r²SCAN puts Cu's and Ag's filled d levels too high, so such a compound's gap is typically 1 to 2 eV too narrow, and can close."], "structure": {"cell": {"a": 5.796, "b": 6.01, "c": 10.056, "beta": 123.74}, "sites": [["Ag", "4e", 0.2734, 0.0598, 0.752], ["Sr", "2a", 0, 0, 0], ["Zn", "2d", 0.5, 0, 0.5], ["F", "4e", 0.1498, 0.0592, 0.2751], ["F", "4e", 0.2831, 0.6784, 0.0631], ["F", "4e", 0.4032, 0.2196, 0.0731]], "relaxed_in": "r²SCAN", "starting_structure": "a calculated one from the Alexandria database"}, "values": {"electron_mass_mₑ": 0.5, "electron_masses_by_direction_mₑ": {"along b": 0.48, "at 16° from a": 0.49, "at 16° from the normal to the ab plane": 0.52}, "electron_density_of_states_mass_mₑ": 0.49, "effective_density_of_conduction_states_at_300_K_per_cm3": 8.7e+18, "conduction_bottom_at": "Γ", "distance_to_the_next_conduction_band_eV": 2.11, "hole_mass_mₑ": 9.7, "hole_masses_by_direction_mₑ": {"along b": 5.3, "at 9° from a": 9.4, "at 9° from the normal to the ab plane": "over 50"}, "hole_density_of_states_mass_mₑ": 9.5, "effective_density_of_valence_states_at_300_K_per_cm3": 7.4e+20, "valence_top_at": "zone-boundary point k = (0.5, 0, 0)", "distance_to_the_next_valence_band_eV": 0.0}, "ground_state": {"method": "r²SCAN", "program": "dft", "energy_above_hull_meV_per_atom": 60, "magnetic_order": "none"}, "notes_on_the_results": {"notes": ["Holes, whose edge lies at the zone-boundary point k = (0.5, 0, 0): 5.29 mₑ along b, 9.38 at 9° from a and 75 at 9° from the normal to the ab plane, with a harmonic mean of 9.71. Their density-of-states mass, with all bands and valleys, is 9.52 mₑ. At the edge's own wavevector, the next band lies 0.06 eV lower. Among the states within 0.1 eV of the edge, that vertical distance falls to zero."]}, "run_times": {"this_property": ["r²SCAN single point with band energies, 5 runs (20 atoms, 36 k-points): from 11 s (bands at 63 k-points) to 21 s (bands at 320 k-points) on 16 vCPUs (AMD EPYC), summing to 83 s.", "BoltzTraP2, band interpolation and Boltzmann transport (20 atoms, 9 bands, 461 irreducible k-points): 5 s on 4 vCPUs (AMD EPYC).", "Together these used 22 vCPU-minutes."]}}